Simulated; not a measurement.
{"step": "RuOF* → RuF* + O*", "covered_by": "N*, 6 in the cell, or 5.9 a nm²", "face": "Ru(0001)", "about": "Part of a network of reactions for the thermal atomic layer deposition of Ru on itself. The slab was cut from the crystal at rev-vdW-DF2's lattice (a = 2.711, c = 4.276 Å), and is 6.4 Å thick, with its lowest 50% of atoms held. In rev-vdW-DF2's tests of this slab with Cl, CO and an adatom, a finer k-mesh than the energies' moved an energy of adsorption by up to 0.01 eV (0.5%), a wider cell (where the site was the same) by 0.01 eV (0.6%), and more held layers by 0.07 eV (3.3%), where the percentages are of those energies' mean size.", "method": "Plane-wave PAW DFT in our DFT code. rev-vdW-DF2 made the structures and vibrations, from starts that learned potentials proposed, and r²SCAN+rVV10, optB88-vdW and RPBE are single points on those structures. optB88-vdW is close kin to rev-vdW-DF2, so their agreement shows little. RPBE has no dispersion, so it binds large fragments too weakly, to the slab and to each other. A star marks what is adsorbed. Energies are electronic, with no zero-point energy unless they say so. PET-MAD ran with D3 dispersion. The slab is Ru64, with its lowest 32 atoms held, in a cell of 1.02 nm² by 22.5 Å, with a dipole correction. Its k-mesh is 2×2 shifted for structures and 3×3 shifted for energies, which are extrapolated from a Gaussian smearing of 0.2 eV. Each energy had a search for lower electronic states. rev-vdW-DF2's also tested for a magnet, and the other methods have spin only where it found one. In a bond or a structure the slab's atoms are marked (s) and the layer's (l), and z is from the slab's highest atom under the layer alone. Atoms count as bonded within 1.22 times the sum of their covalent radii plus 0.1 Å, and hollows of different stacking aren't told apart. Wavenumbers are with the slab held still, so by the reduced mass the stretch of a bond to one of its atoms is too low, by up to about half where that atom is much the lighter. The layer is held still too, so the stretch of a heavy atom's bond to one of its light atoms can be several times too low. The layer's copies are spectators, and whatever the equation names is added to them. Every structure has that same count, which stay whole on the slab but are arranged anew, and its energy is taken against the layer alone, as its own search arranged it, which needn't be the lowest way. What is added can squeeze the spectators into the rest of a small cell, which can cost more than on a wide face at this coverage. Only a metal atom that is added, bare or in a complex, may bond to spectators, and not if one of its ligands is their like. Any other bond to one counts as another species, and so as another step. Whether such a layer would form, or last at a process's temperature, isn't tested here. Each reactant and product is at its lowest found, in a cell of its own with the whole layer.", "the_layer_alone_in_rev-vdW-DF2": {"copies_by_their_bonds": {"N to 3 Ru": 6}}, "search": "The learned potential PET-MAD began 18 scans and 40 guesses with the bonds half made, tried tops in 64 further arrangements of the spectators, and refined the lowest. DFT tried 3 of its lowest paths, and a lower one may exist. Moves between sites, of the spectators too, are taken to be faster than the step.", "known_errors": ["Against 15 barriers of small molecules on Ru, Rh, Ir and NiAl, derived from measurements (three are those of functionals that match molecular beams, one of them RPBE), the mean absolute error was 0.41 eV (46% of the mean size) in rev-vdW-DF2, 0.50 (55%) in r²SCAN+rVV10, 0.35 (39%) in optB88-vdW and 0.16 (18%) in RPBE. On average rev-vdW-DF2 put the 7 from the gas 0.56 eV (77%) too low, the 5 splittings on the surface 0.29 eV (31%) too low and the 3 recombinations 0.28 eV (22%) too high. In rev-vdW-DF2, 29 differences between them of over 0.2 eV (0.87 on average) were 58% off, and 86% had the right sign. So rev-vdW-DF2 missed our pass mark (0.2 eV and 25%, with differences under 50% off and 85% right in sign). RPBE met it. Trends between faces are barely tested. No measured case had a halogen, a precursor or a large ligand, or was on Mo or a silicide.", "In all 26 whole reactions that were checked against tabulated enthalpies (of metal halides, carbonyls and RuO₄), all four methods put the way from the gaseous precursor to the film too far uphill, by a mean 1.6 to 1.9 eV a molecule (47% to 57% of the mean size). Their spread doesn't show this error, and how it's shared among the steps is unknown.", "That check is of clean faces. Among spectators only two values were checked, water's binding among O on Ru and CO's barrier to burning among O on Rh (with 0.44 of a layer, against the measured 0.5), and the mean absolute error was 0.18 eV (20% of the mean size) in rev-vdW-DF2, 0.33 (37%) in r²SCAN+rVV10, 0.18 (21%) in optB88-vdW and 0.27 (30%) in RPBE. These are too few for a pass.", "A lower arrangement may exist. A fragment that is no step's reactant has seldom had such a start.", "Of 161 random states and tops on covered faces, a search twice as long from another seed found one lower by over 0.1 eV for 29 (18%), by 1.12 eV at most, and only a higher one for 25. It found one for 1 of the 2 that had none.", "In 14 random cases with no spin in the narrower cells, VASP's r²SCAN+rVV10 gave the saddles' heights over their two ends within 0.008 eV of this program's on average (1.0% of their mean size), and 0.04 eV at worst."], "outcome": "The top is a saddle that was converged on DFT's forces, with a negative curvature along its mode. DFT relaxations from its two sides gave the structures before and after it. Those could stop at 0.05 eV/Å, so either may be a shelf and no true minimum.", "top_above_the_reactants_eV": {"covered": {"rev-vdW-DF2": 0.14, "r²SCAN+rVV10": 0.28, "optB88-vdW": 0.17, "RPBE": 0.24, "range": "0.14 eV, 67% of their mean size (0.14 eV without RPBE)"}, "clean": {"rev-vdW-DF2": 0.25, "r²SCAN+rVV10": 0.28, "optB88-vdW": 0.26, "RPBE": 0.32}}, "top_above_the_products_eV": {"covered": {"rev-vdW-DF2": 0.65, "r²SCAN+rVV10": 0.64, "optB88-vdW": 0.61, "RPBE": 0.64, "range": "0.04 eV, 6% of their mean size (0.04 eV without RPBE)"}, "clean": {"rev-vdW-DF2": 1.05, "r²SCAN+rVV10": 1.17, "optB88-vdW": 1.04, "RPBE": 1.01}}, "reaction_energy_eV": {"covered": {"rev-vdW-DF2": -0.51, "r²SCAN+rVV10": -0.36, "optB88-vdW": -0.44, "RPBE": -0.4, "range": "0.15 eV, 35% of their mean size (0.15 eV without RPBE)", "signs": "agree"}, "clean": {"rev-vdW-DF2": -0.8, "r²SCAN+rVV10": -0.9, "optB88-vdW": -0.78, "RPBE": -0.69}}, "rise_of_the_top_from_the_clean_face_eV": {"rev-vdW-DF2": 0.93, "r²SCAN+rVV10": 1.0, "optB88-vdW": 0.94, "RPBE": 0.99, "range": "0.07 eV, 7% of their mean size (0.07 eV without RPBE)", "signs": "agree"}, "rates": {"about": "By transition-state theory, at kT/h over the highest in free energy of the top and the two sides, with no tunnelling, diffusion or count of equivalent paths. Where two fragments meet, a constant is per site, and is to be multiplied by both coverages. The adsorbate's atoms vibrate harmonically on a rigid slab, with imaginary modes and those under 50 cm⁻¹ raised to that, which understates the entropy of what is loosely bound. They leave out the layer's own vibrations and the entropy of its arrangements.", "°C": [200, 300, 400], "forward": {"rev-vdW-DF2_zero_point_change_to_the_top_eV": -0.01, "rev-vdW-DF2_prefactor_over_the_top_at_300_°C_per_s": "1.6e+12", "log10_rate_constant_per_s": {"rev-vdW-DF2": [10.8, 11.1, 11.3], "r²SCAN+rVV10": [9.3, 9.9, 10.2], "optB88-vdW": [10.6, 10.8, 11.1], "RPBE": [9.7, 10.2, 10.5], "range": [1.5, 1.2, 1.1], "range_without_RPBE": [1.5, 1.2, 1.1]}}, "backward": {"rev-vdW-DF2_zero_point_change_to_the_top_eV": -0.02, "rev-vdW-DF2_prefactor_over_the_top_at_300_°C_per_s": "4.1e+12", "log10_rate_constant_per_s": {"rev-vdW-DF2": [5.9, 7.1, 8.0], "r²SCAN+rVV10": [6.0, 7.2, 8.0], "optB88-vdW": [6.3, 7.4, 8.2], "RPBE": [6.0, 7.2, 8.0], "range": [0.4, 0.3, 0.2], "range_without_RPBE": [0.4, 0.3, 0.2]}}}, "in_rev-vdW-DF2": {"apart": {"RuOF*": "Ru to 3 Ru; O to 1 Ru", "RuF*": "Ru to 3 Ru; Ru to a spectator's N (×2)", "O*": "O to 3 Ru"}, "along_the_path": {"before": {"eV_against_the_top_on_the_structures_mesh": -0.02, "parting_Ru1–O3_Å": 2.05, "bonded": "Ru to 3 Ru; O to 2 Ru; Ru to a spectator's N"}, "top": {"eV_against_the_top_on_the_structures_mesh": 0.0, "parting_Ru1–O3_Å": 2.23, "bonded": "Ru to 3 Ru; O to 3 Ru; Ru to a spectator's N"}, "after": {"eV_against_the_top_on_the_structures_mesh": -0.09, "parting_Ru1–O3_Å": 2.93, "bonded": "Ru to 3 Ru; O to 3 Ru; Ru to a spectator's N"}}, "at_the_top": {"bonds_to_the_slab_Å": {"Ru1–Ru(s)": [2.53, 2.55, 2.66], "O3–Ru(s)": [2.01, 2.04, 2.31]}, "own_bonds_Å": {"Ru1–F2": 1.87, "Ru1–O3": 2.23}, "bader_charge_e": -0.42, "bader_charges_e": {"Ru1": 0.98, "F2": -0.55, "O3": -0.86}, "work_function_eV": {"the_layer_alone": 5.84, "with_it": 6.31}, "wavenumbers_cm-1": "52i 55 118 163 170 246 354 483 622", "to_the_nearest_spectators_Å": ["Ru1–N(l) 1.83", "O3–N(l) 2.96", "Ru1–N(l) 4.49"], "structure_Å": "Ru1 0.00 0.00 1.92; F2 -0.22 0.45 3.72; O3 -1.10 1.84 1.31; Ru(s) -1.15 -0.89 -0.17; Ru(s) 1.54 -0.86 -0.07; Ru(s) 0.24 1.44 -0.14; Ru(s) -2.54 1.44 -0.07; Ru(s) -1.16 3.72 -0.03; N(l) 0.43 -1.69 1.38; N(l) 0.28 4.45 1.04; N(l) -3.70 -2.38 1.02"}}, "run_times": ["a search for a fragment's layers with the learned potential PET-MAD (84 atoms): 798 s on 16 vCPUs (AMD EPYC).", "anneals by molecular dynamics, and relaxations with a learned potential, and not DFT (70 atoms): 89 s on one shared H100.", "relaxations with a learned potential, and not DFT (70 atoms): 1 s on one shared H100.", "rev-vdW-DF2 relaxation of a slab in our DFT code, 4 runs (70 atoms): 25 to 33 s each on 16 vCPUs (AMD EPYC).", "rev-vdW-DF2 single point on a slab in our DFT code, with a search for lower electronic states, 3 runs (70 to 73 atoms): 19 to 344 s each on 16 vCPUs (AMD EPYC).", "a search for a fragment's poses with the learned potential PET-MAD (67 atoms): 447 s on 16 vCPUs (AMD EPYC).", "a search for a step's saddles with the learned potential PET-MAD, 2 runs (67 to 73 atoms): 845 to 1,115 s each on 16 vCPUs (AMD EPYC, Intel Xeon).", "a search for a fragment's poses among spectators with the learned potential PET-MAD (73 atoms): 139 s on 16 vCPUs (AMD EPYC).", "rev-vdW-DF2 search for a saddle and its ends in our DFT code, with the learned potential PET-MAD choosing the steps (73 atoms): 1,091 s on 16 vCPUs (AMD EPYC).", "r²SCAN+rVV10 single point on a slab in our DFT code, with a search for lower electronic states, 2 runs (70 to 73 atoms): 133 to 182 s each on 16 vCPUs (AMD EPYC, Intel Xeon).", "optB88-vdW single point on a slab in our DFT code, with a search for lower electronic states, 2 runs (70 to 73 atoms): 35 to 84 s each on 16 vCPUs (AMD EPYC, Intel Xeon).", "RPBE single point on a slab in our DFT code, with a search for lower electronic states, 2 runs (70 to 73 atoms): 33 to 69 s each on 16 vCPUs (AMD EPYC, Intel Xeon).", "rev-vdW-DF2 force constants of an adsorbate by finite differences in our DFT code (73 atoms): 477 s on 16 vCPUs (Intel Xeon)."]}